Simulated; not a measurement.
{"material": "amorphous SiO₂/largely crystalline HfO₂ with an oxide layer of 50% Mo and 50% Pm", "family": "dipole layers between amorphous silica and largely crystalline hafnia", "design": {"dopant": "Mo", "codopant": "Pm", "share": 50}, "added_cations_1e14_per_cm2": {"Mo": 3.63, "Pm": 3.63}, "method": "Learned potentials made this structure. NEP89 quenched the two films, and PET-MAD relaxed them, and then, with every mass set to 25 u, melted the middle of the stack at 5000 K, held it at 3200 K for 4.5 ps, cooled it to 1400 K in 9 ps and then to 100 K, and relaxed it. r²SCAN in our DFT code at 500 eV (PAW, Γ point, dipole correction) then relaxed it for up to 12 steps, towards 0.12 eV/Å. Atoms tagged 0 stayed where the potentials put them, and those tagged 2 moved as one body. The undoped stacks' and crystalline oxides' values were calculated beforehand in our DFT code, with the same PAW files. A threshold shift is the vacuum step of a blank, which is the same stack with a layer of HfO₂, less this stack's. The learned potential is poor for open 4f shells, so it melted La in place of Pm, and only the DFT relaxation tells the two apart. There Pm is trivalent, with its 4f electrons held in the core, so their levels are left out of the gap.", "check_against_measurements": "This method missed its check: for six elements, differences between mean shifts were 0.32 V off, where 0.25 was allowed and predicting no change gives 0.44. That supports a large change's direction, and not its size. The other quantities are unchecked. No measured shift was compared for Mo. No measured shift was compared for Pm.", "limits": "There is no silicon channel, gate metal or fixed charge, and the layer was put at the interface by hand. The potentials have no explicit long-range electrostatics. PET-MAD's energies favour large dipoles more than r²SCAN's do, so it probably exaggerates differences between layers. The slab's free faces can set its gap. The melt's height is fixed by an assumed volume for each oxide, which the added thickness mostly repeats.", "note": "This is one small glass. Its step scatters from glass to glass by 0.6 to 1.2 V, depending on the layer, so only the mean of many is a prediction. A state's shares are as our DFT code divides it among the atoms, and another division would give other shares.", "caution": "Some of these results are doubtful; see the notes after them.", "zero_of_the_shifts": "The blank only adds HfO₂ to HfO₂, which should shift nothing, yet its vacuum step lies 0.26 ± 0.05 V from that of the stack with no layer, for an unknown cause. So the zero of these shifts is unsure by about that much, and those from the blank were mostly more negative than the measured ones.", "threshold_shift_of_all_cells_V": {"mean": -0.366, "standard_error": 0.074, "cells": 124, "mean_from_the_stack_with_no_layer": -0.095}, "r2SCAN": {"vacuum_step_hafnia_less_silica_eV": -1.963, "slab_gap_eV": 3.033, "highest_filled_state_shares": {"O": 0.96, "Si": 0.03, "Hf": 0.0, "Mo": 0.01, "Pm": 0.0}, "lowest_empty_state_shares": {"O": 0.38, "Si": 0.01, "Hf": 0.01, "Mo": 0.59, "Pm": 0.01}, "threshold_shift_V": 0.319, "largest_force_left_eV_per_angstrom": 0.093, "dopants": {"Mo": {"effective_coordination_number": 3.89, "oxygen_bond_angstrom": 1.784, "share_of_its_oxygens_on_Si": 0.18, "share_of_its_oxygens_on_Hf": 0.29}, "Pm": {"effective_coordination_number": 5.23, "oxygen_bond_angstrom": 2.354, "share_of_its_oxygens_on_Si": 0.45, "share_of_its_oxygens_on_Hf": 0.2}}, "Si_O_Si_bridges": 42, "oxygens_on_one_Si": 12, "O_O_bonds": 0}, "structure_from_the_learned_potentials": {"cell_angstrom": [10.5, 10.5, 30.0], "elements": "O Si Si O O Si Si O O Si O O Si O O O O O Si O O O O O O O O O Si O O Si O O O Si Si O O O Si O O O Si O O Si O O Si Si Si O Si O O O O Si O O Si Si Si O Si Si O O O O O O Hf O Hf Hf O O O O Hf Hf O Hf O O O O O O Hf Hf O O Hf Hf O O Hf O O Hf Hf O O O O Hf Hf O O Hf O O Hf O O O O O Hf O O Hf O Hf O Hf O O O O Hf O O O Hf O O O O Hf O O Mo O O Mo O O O Mo O Pm O O O O O Pm O O O Pm O Mo O Pm", "tags": "01110100000101101000111101010101000000001111011110100011100101011101100111221122212122111222121122112212222111121121112212121211122222121122112111111111111111111111111111", "positions_angstrom": [[0.079, 10.281, 7.623], [6.2, 5.447, 13.209], [5.743, 5.875, 10.13], [1.153, 3.591, 9.764], [1.404, 2.57, 7.419], [7.014, 3.095, 9.082], [5.028, 10.358, 6.988], [2.867, 2.865, 5.309], [10.083, 4.404, 7.643], [9.795, 4.608, 6.032], [2.537, 8.238, 8.392], [8.503, 2.985, 9.718], [1.362, 2.436, 5.798], [7.869, 1.643, 11.958], [4.42, 0.497, 10.938], [9.0, 10.304, 5.464], [6.467, 7.23, 9.526], [5.268, 10.115, 8.567], [1.043, 3.939, 8.219], [8.203, 4.44, 5.68], [8.494, 9.127, 8.841], [5.761, 6.047, 11.746], [10.27, 2.626, 11.751], [4.111, 6.141, 15.664], [4.459, 1.349, 6.684], [0.029, 7.345, 12.55], [0.972, 0.906, 5.408], [7.52, 4.516, 13.068], [0.024, 10.211, 5.986], [6.392, 6.567, 14.392], [4.045, 9.175, 6.454], [3.175, 0.767, 11.958], [6.815, 3.069, 7.463], [0.403, 8.743, 5.464], [2.076, 5.134, 7.824], [9.358, 0.05, 8.676], [3.682, 5.298, 8.046], [0.218, 3.483, 5.271], [10.279, 6.094, 5.582], [7.656, 1.917, 5.345], [10.258, 7.551, 10.991], [0.423, 9.216, 16.11], [6.494, 4.51, 9.676], [9.771, 2.944, 15.186], [0.621, 7.326, 6.205], [0.716, 6.525, 10.085], [4.95, 4.458, 13.688], [5.683, 0.282, 9.966], [6.705, 9.672, 10.612], [2.228, 7.192, 5.994], [5.771, 6.234, 15.885], [4.264, 2.882, 6.155], [7.805, 0.562, 6.209], [8.265, 0.832, 7.754], [9.016, 1.99, 10.917], [6.185, 1.82, 9.709], [4.213, 5.59, 9.573], [6.435, 10.212, 6.205], [4.238, 3.925, 7.413], [6.043, 8.943, 17.615], [4.31, 6.599, 7.293], [0.427, 8.834, 10.125], [3.308, 7.849, 7.003], [1.255, 3.239, 11.336], [1.112, 7.779, 9.05], [9.66, 0.742, 10.075], [7.058, 3.302, 5.892], [7.543, 8.41, 9.941], [1.303, 4.514, 12.289], [5.545, 3.432, 5.276], [0.199, 7.421, 7.789], [8.626, 7.616, 10.886], [9.76, 7.298, 21.028], [7.251, 1.785, 14.99], [4.22, 3.821, 23.203], [0.338, 3.824, 24.678], [5.904, 9.034, 20.607], [3.153, 7.238, 19.292], [5.636, 5.576, 22.72], [3.106, 5.571, 22.915], [2.78, 0.32, 24.726], [8.886, 0.766, 17.035], [6.884, 2.07, 24.304], [0.701, 5.534, 20.647], [8.357, 5.572, 22.916], [6.885, 9.07, 24.304], [2.118, 2.127, 19.075], [1.613, 1.177, 14.925], [6.079, 7.518, 16.834], [8.029, 7.32, 24.727], [5.589, 3.824, 24.676], [5.633, 2.074, 22.718], [3.272, 3.855, 19.391], [1.635, 9.069, 24.305], [9.514, 0.207, 14.2], [1.815, 3.799, 20.928], [1.634, 5.57, 24.306], [4.221, 7.322, 23.205], [7.307, 8.963, 18.709], [3.557, 3.852, 17.206], [1.634, 2.07, 24.304], [0.339, 0.324, 24.677], [4.677, 2.09, 19.099], [9.472, 3.821, 23.204], [9.471, 7.323, 23.204], [0.338, 7.326, 24.68], [0.384, 2.075, 22.72], [9.767, 3.817, 21.126], [9.756, 0.36, 21.025], [8.618, 7.218, 19.329], [5.92, 5.598, 20.576], [3.107, 9.07, 22.916], [9.271, 7.217, 17.327], [8.545, 3.853, 19.526], [8.03, 0.32, 24.726], [1.801, 0.382, 20.846], [8.681, 0.383, 19.231], [4.534, 3.813, 21.036], [2.779, 7.318, 24.728], [3.106, 2.073, 22.914], [7.053, 7.381, 20.755], [8.356, 9.072, 22.916], [3.209, 0.442, 19.282], [2.78, 3.82, 24.729], [1.775, 7.322, 20.79], [9.47, 0.322, 23.202], [4.519, 0.248, 20.941], [5.978, 2.062, 20.629], [7.084, 0.268, 20.58], [4.22, 0.322, 23.203], [5.588, 0.325, 24.676], [0.386, 5.576, 22.721], [8.357, 2.072, 22.914], [5.588, 7.324, 24.679], [0.724, 9.122, 20.61], [0.385, 9.074, 22.72], [2.271, 9.161, 19.164], [4.81, 8.867, 18.77], [6.885, 5.57, 24.305], [5.635, 9.074, 22.721], [4.481, 7.422, 21.008], [7.379, 5.528, 19.086], [8.03, 3.82, 24.728], [0.699, 2.098, 20.63], [2.102, 10.116, 12.089], [2.179, 4.302, 14.9], [3.211, 0.689, 15.264], [2.48, 2.194, 11.551], [2.099, 5.472, 19.15], [8.968, 1.393, 15.362], [9.808, 2.148, 19.154], [9.827, 9.136, 19.146], [6.051, 4.7, 16.325], [0.376, 7.554, 16.611], [6.014, 10.304, 16.818], [6.052, 2.371, 13.032], [4.564, 5.629, 19.122], [9.853, 5.455, 19.162], [0.44, 6.663, 15.08], [1.872, 7.262, 17.491], [7.056, 3.807, 20.912], [5.873, 2.171, 17.035], [3.116, 9.485, 14.907], [4.012, 0.959, 13.363], [4.41, 2.443, 15.195], [10.09, 4.922, 13.567], [3.43, 0.705, 17.07], [3.772, 4.303, 15.48], [7.327, 2.207, 18.938], [0.887, 9.228, 13.693]]}, "structure_after_r2SCAN": {"cell_angstrom": [10.5, 10.5, 30.0], "elements": "O Si Si O O Si Si O O Si O O Si O O O O O Si O O O O O O O O O Si O O Si O O O Si Si O O O Si O O O Si O O Si O O Si Si Si O Si O O O O Si O O Si Si Si O Si Si O O O O O O Hf O Hf Hf O O O O Hf Hf O Hf O O O O O O Hf Hf O O Hf Hf O O Hf O O Hf Hf O O O O Hf Hf O O Hf O O Hf O O O O O Hf O O Hf O Hf O Hf O O O O Hf O O O Hf O O O O Hf O O Mo O O Mo O O O Mo O Pm O O O O O Pm O O O Pm O Mo O Pm", "tags": "01110100000101101000111101010101000000001111011110100011100101011101100111221122212122111222121122112212222111121121112212121211122222121122112111111111111111111111111111", "positions_angstrom": [[0.079, 10.281, 7.623], [6.541, 5.567, 13.126], [5.808, 5.892, 10.084], [1.165, 3.641, 9.77], [1.404, 2.57, 7.419], [7.049, 3.094, 9.073], [5.028, 10.358, 6.988], [2.867, 2.865, 5.309], [10.083, 4.404, 7.643], [9.795, 4.608, 6.032], [2.537, 8.238, 8.392], [8.543, 2.995, 9.698], [1.362, 2.436, 5.798], [7.918, 1.667, 11.949], [4.43, 0.524, 10.904], [9.0, 10.304, 5.464], [6.527, 7.243, 9.475], [5.268, 10.115, 8.567], [1.043, 3.939, 8.219], [8.203, 4.44, 5.68], [8.51, 9.126, 8.827], [5.942, 6.092, 11.701], [10.324, 2.635, 11.73], [4.605, 6.261, 15.674], [4.459, 1.349, 6.684], [0.094, 7.541, 12.582], [0.972, 0.906, 5.408], [7.878, 4.664, 12.988], [0.024, 10.211, 5.986], [6.776, 6.703, 14.287], [4.045, 9.175, 6.454], [3.28, 0.925, 11.968], [6.815, 3.069, 7.463], [0.403, 8.743, 5.464], [2.076, 5.134, 7.824], [9.358, 0.05, 8.676], [3.682, 5.298, 8.046], [0.218, 3.483, 5.271], [10.279, 6.094, 5.582], [7.656, 1.917, 5.345], [10.285, 7.678, 11.015], [0.792, 9.347, 16.059], [6.541, 4.517, 9.654], [10.122, 3.21, 15.02], [0.621, 7.326, 6.205], [0.701, 6.602, 10.131], [5.341, 4.557, 13.684], [5.701, 0.301, 9.954], [6.716, 9.687, 10.605], [2.228, 7.192, 5.994], [6.275, 6.362, 15.83], [4.264, 2.882, 6.155], [7.805, 0.562, 6.209], [8.265, 0.832, 7.754], [9.065, 2.016, 10.906], [6.222, 1.824, 9.691], [4.262, 5.6, 9.569], [6.435, 10.212, 6.205], [4.238, 3.925, 7.413], [6.587, 9.086, 17.556], [4.31, 6.599, 7.293], [0.458, 8.918, 10.102], [3.308, 7.849, 7.003], [1.273, 3.306, 11.346], [1.104, 7.811, 9.048], [9.663, 0.746, 10.069], [7.058, 3.302, 5.892], [7.563, 8.434, 9.939], [1.327, 4.585, 12.299], [5.545, 3.432, 5.276], [0.199, 7.421, 7.789], [8.652, 7.703, 10.931], [10.33, 7.493, 20.97], [7.657, 1.943, 14.994], [4.802, 4.002, 23.139], [0.92, 4.005, 24.613], [6.448, 9.201, 20.541], [3.676, 7.414, 19.216], [6.217, 5.757, 22.656], [3.688, 5.752, 22.851], [3.362, 0.501, 24.661], [9.45, 1.011, 16.937], [7.466, 2.251, 24.239], [1.251, 5.708, 20.576], [8.939, 5.752, 22.851], [7.466, 9.251, 24.239], [2.649, 2.3, 19.02], [1.935, 1.422, 15.148], [6.601, 7.679, 16.737], [8.611, 7.501, 24.663], [6.171, 4.005, 24.611], [6.215, 2.255, 22.654], [3.815, 4.026, 19.34], [2.217, 9.25, 24.24], [9.95, 0.408, 14.11], [2.372, 3.976, 20.875], [2.216, 5.751, 24.241], [4.803, 7.502, 23.14], [7.837, 9.091, 18.659], [4.146, 3.954, 17.215], [2.216, 2.251, 24.239], [0.921, 0.505, 24.612], [5.209, 2.239, 19.061], [10.054, 4.002, 23.139], [10.053, 7.504, 23.139], [0.92, 7.507, 24.615], [0.966, 2.256, 22.655], [10.325, 3.999, 21.05], [10.313, 0.538, 20.948], [9.143, 7.396, 19.301], [6.462, 5.778, 20.515], [3.689, 9.251, 22.851], [9.687, 7.36, 17.277], [9.077, 4.032, 19.453], [8.612, 0.501, 24.662], [2.354, 0.561, 20.796], [9.228, 0.571, 19.14], [5.109, 3.993, 20.968], [3.361, 7.499, 24.664], [3.688, 2.254, 22.85], [7.611, 7.561, 20.734], [8.938, 9.253, 22.851], [3.744, 0.617, 19.234], [3.362, 4.001, 24.664], [2.33, 7.495, 20.722], [10.052, 0.503, 23.138], [5.084, 0.409, 20.885], [6.544, 2.234, 20.553], [7.644, 0.446, 20.481], [4.802, 0.503, 23.138], [6.17, 0.506, 24.612], [0.968, 5.757, 22.656], [8.939, 2.253, 22.849], [6.17, 7.505, 24.614], [1.27, 9.301, 20.537], [0.967, 9.255, 22.655], [2.81, 9.339, 19.106], [5.351, 9.009, 18.7], [7.467, 5.751, 24.24], [6.217, 9.255, 22.656], [5.036, 7.602, 20.947], [7.909, 5.719, 19.05], [8.612, 4.001, 24.663], [1.244, 2.277, 20.562], [2.223, 10.276, 12.211], [2.668, 4.428, 14.936], [3.534, 0.865, 15.246], [2.549, 2.317, 11.545], [2.641, 5.637, 19.08], [9.413, 1.612, 15.263], [10.335, 2.325, 19.098], [10.369, 9.318, 19.065], [6.615, 4.842, 16.242], [0.796, 7.686, 16.577], [6.597, 10.479, 16.813], [6.312, 2.476, 13.181], [5.105, 5.817, 19.067], [10.389, 5.643, 19.103], [0.83, 6.81, 15.028], [2.293, 7.443, 17.471], [7.626, 3.971, 20.854], [6.27, 2.253, 17.012], [3.341, 9.678, 14.858], [4.196, 1.215, 13.323], [4.884, 2.551, 15.188], [10.228, 5.178, 13.574], [3.992, 0.846, 17.029], [4.258, 4.432, 15.477], [7.836, 2.405, 18.822], [1.116, 9.268, 13.733]]}, "notes_on_the_results": {"known_limit": "Where our DFT code holds a lanthanide's 4f shell in the core, it uses pslibrary's PAW files with an added f projector. That projector was set by agreement with VASP, so a repeat in VASP isn't wholly independent. "}, "run_times": ["melt and quench of 2 cells with the learned potential PET-MAD, 64 runs (170 atoms): 2,472 to 7,018 s each on 4 vCPUs (AMD EPYC, Intel Xeon).", "r²SCAN relaxation in our DFT code, 126 runs (170 atoms): 130 to 1,284 s each on 16 vCPUs (AMD EPYC, Intel Xeon).", "HSE06 single point in our DFT code, 4 runs (170 atoms): 498 to 1,972 s each on 16 vCPUs (AMD EPYC, Intel Xeon)."]}